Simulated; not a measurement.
{"formula": "Al2W3O12", "space_group": "Pbcn", "property": "the elastic constants, and the bulk, shear and Young's moduli", "method": {"name": "small strains, starting from the crystal as relaxed in PBEsol", "program": "our DFT code", "run_in": "PBEsol", "as_run": ["Our DFT code strained the relaxed crystal, in PBEsol."], "by_quantity": ["bulk modulus: PBEsol, Hill's mean"], "in_general": "The cell is strained slightly along each independent direction, its atoms are relaxed, and the elastic constants are read from the stresses, in the ground state's own method and magnetic order. The moduli are Hill's means for a dense polycrystal at 0 K. They say how a perfect crystal gives at first, and nothing of when it yields or breaks. Our DFT code, VASP or ABINIT gives the forces and stresses, and our own scripts fit the constants to them. Outside our DFT code they also relax the atoms, and they correct VASP's stress for its cutoff."}, "notes": ["Our DFT code strained the relaxed crystal, in PBEsol."], "values": {"bulk_modulus_in_GPa": 54, "shear_modulus_in_GPa": 40, "Young's_modulus_in_GPa": 97}, "structure": {"cell": {"a": 12.676, "b": 9.092, "c": 9.182}, "sites": [["Al", "8d", 0.1189, 0.2502, 0.0338], ["W", "4c", 0, 0.5244, 0.25], ["W", "8d", 0.1445, 0.1048, 0.3817], ["O", "8d", 0.0215, 0.1838, 0.4292], ["O", "8d", 0.0657, 0.364, 0.8793], ["O", "8d", 0.0948, 0.411, 0.1623], ["O", "8d", 0.1389, 0.0882, 0.9094], ["O", "8d", 0.168, 0.1384, 0.1938], ["O", "8d", 0.245, 0.1834, 0.4914]], "relaxed_in": "PBEsol", "starting_structure": "a calculated one from the Materials Project"}, "notes_on_the_results": {"notes": ["Elastic constants in GPa (atoms relaxed under strains of about 1%, x along a and y in the plane of a and b): C₁₁ = 85.4, C₁₂ = 17.0, C₁₃ = 14.6, C₂₂ = 136, C₂₃ = 48.3, C₃₃ = 129, C₄₄ = 50.4, C₅₅ = 32.9, C₆₆ = 32.1.", "A polycrystal, by Hill's mean: bulk modulus 54.3 GPa, shear modulus 40.1 GPa, Young's modulus 96.6 GPa, Poisson's ratio 0.20."]}, "run_times": {"this_calculation": ["Our DFT code, PBEsol relaxation in a fixed cell for the elastic constants, 7 runs (68 atoms, 24 k-points): from 34 s (3 steps) to 88 s (6 steps) on 16 vCPUs, summing to 7.2 min."]}}